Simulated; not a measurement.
{"formula": "LaPd2GeSi", "space_group": "I4mm", "property": "electric field gradients and quadrupole couplings", "method": {"name": "r²SCAN", "program": "our DFT code", "known_error": "In our tests on 74 crystals, 83 quadrupole couplings of various elements lay typically 10% from the measured ones, and within 25% four times in five, though small ones can be far off."}, "notes": ["The gradients are for atoms at rest. Vzz is the tensor's principal value of largest size. A coupling is the size of eQVzz/h, for the isotope's tabulated quadrupole moment Q (Stone, IAEA, INDC(NDS)-0833, 2021).", "The gradient at Pd is what is left of large parts that cancel. In our repeats of gradients over 0.3 × 10²¹ V/m² that passed our other checks, our DFT code's and VASP's sizes differed by over a quarter at 3 of 36 sites of Pd and 12 of 55 of Pt."], "caution": "Some of these results are doubtful; see the notes after them.", "values": {"sites": {"La": {"Vzz_1e21_V_per_m2": -0.18, "asymmetry": 0.0, "Vzz_axis": "along c", "isotope": "139La", "quadrupole_coupling_size_MHz": 0.882, "highest_NQR_line_MHz": 0.189}, "Pd": {"Vzz_1e21_V_per_m2": 2.06, "asymmetry": 0.1, "isotope": "105Pd", "quadrupole_coupling_size_MHz": 32.8, "highest_NQR_line_MHz": 9.84}, "Ge": {"Vzz_1e21_V_per_m2": 5.11, "asymmetry": 0.0, "isotope": "73Ge", "quadrupole_coupling_size_MHz": 24.2, "highest_NQR_line_MHz": 4.03}, "Si": {"Vzz_1e21_V_per_m2": 2.43, "asymmetry": 0.0}}}, "structure": {"cell": {"a": 4.333, "c": 10.048}, "sites": [["La", "2a", 0, 0, 0], ["Pd", "4b", 0, 0.5, 0.2455], ["Ge", "2a", 0, 0, 0.3827], ["Si", "2a", 0, 0, 0.628]], "relaxed_in": "r²SCAN", "starting_structure": "a calculated one from the Open Quantum Materials Database"}, "ground_state": {"method": "r²SCAN", "program": "our DFT code", "energy_above_hull_meV_per_atom": 0, "magnetic_order": "none"}, "notes_on_the_results": {"notes": ["At La, a coarser mesh of k-points changes the gradient by 17%.", "At Pd, Ge and Si, a coarser mesh of k-points may change the gradient by up to a quarter, or by 0.04 × 10²¹ V/m² where it is small."]}, "run_times": {"this_property": ["Our DFT code, r²SCAN single point with electric field gradients, 2 runs (5 atoms): 25 s (2,025 k-points) and 45 s (4,096 k-points) on 4 vCPUs (AMD EPYC)."]}}